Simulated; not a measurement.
{"material": "amorphous Hf₆₆Si₃₄ oxide", "family": "optical oxide films and glasses", "design": {"base": "Hf", "second": "Si", "second_percent": 34, "third": null, "third_percent": 0, "fourth": null, "fourth_percent": 0}, "nominal_atomic_percent": {"Hf": 22.0, "O": 66.67, "Si": 11.33}, "method": "One cell of this glass, which learned potentials quenched from the melt and DFT then relaxed. One cell's values scatter about the glass's. Springs kept the hot anions from pairing. So fast a quench leaves more disorder than a real glass has, and the composition may really crystallise or unmix. VASP then calculated the cells in r²SCAN+rVV10 at one k-point, without spin. A cell counts as relaxed if no force is over 0.15 eV/Å. A learned potential proposes how the ions follow a strain or a field, and directions in which it slides are pinned. That can leave one cell's modulus a fifth too high. The moduli are Voigt's averages, an upper bound. Neighbours are counted within 1.32 times the cation's usual distance to its three nearest anions, and their means are over the cations. The mean bond length averages each kind of bond's median. The formation energy is from the elements' crystals and molecules, whose runs had their own cutoff and k-meshes, with no correction. The electrons' responses are plain r²SCAN's. The spectrum is of independent electrons on a finer mesh, with the empty bands raised by HSE06's shift. Tauc's line is fitted where α is 30,000 to 200,000 per cm, and no gap is given where it ends well below the cells' lowest transitions. The index is at 633 nm, from ε∞ in a finite field, with that spectrum's dispersion.", "check_against_measurements": {"summary": "Against measurements on dense films and bulk glasses of oxides and oxynitrides, this method's mean error, and its root-mean-square error in a change, were: density 1% low and 5% (45 cases); Young's modulus 18% low and 21% (29 cases); index 1% high and 3% (34 cases); dielectric constant κ 3% low and 37% (76 cases); Tauc gap 13% low and 23% (31 cases, and 1 with no value). Over amorphous materials of all sorts, they were 1% high and 2% for 50 bond lengths, and 1% high and 13% for 53 coordination numbers. No formation energy or thermal conductivity was compared.", "properties": {"density": {"bar": "met", "least_change_taken_as_resolved": "12%"}, "Young's modulus": {"bar": "missed, with an error in a change of 21% (23% among films), against a bar of 11% and 64% for predicting no change", "least_change_taken_as_resolved": "26%"}, "refractive index": {"bar": "missed, with an error in a change of 4.1% among films, against a bar of 3.5% and 19% for predicting no change", "least_change_taken_as_resolved": "7%"}, "dielectric constant κ": {"bar": "missed, with an error in a change of 37% (45% among films), against a bar of 15% and 90% for predicting no change", "least_change_taken_as_resolved": "57%"}, "Tauc gap": {"bar": "missed, with an error in a change of 23%, against a bar of 9% and 39% for predicting no change", "least_change_taken_as_resolved": "26%"}, "mean bond length": {"bar": "missed, with an error in a change of 2.7% among films, against a bar of 2% and 22% for predicting no change", "least_change_taken_as_resolved": "4%"}, "mean coordination number": {"bar": "missed, with an error in a change of 13% (15% among films), against a bar of 10% and 69% for predicting no change", "least_change_taken_as_resolved": "17%"}}}, "atoms_in_the_cell": {"Hf": 22, "O": 68, "Si": 12}, "density_g_per_cm3": 6.828, "mean_coordination": 5.5, "mean_bond_length_angstrom": 1.985, "formation_energy_ev_per_atom": -3.41, "static_dielectric_constant": 11.883, "refractive_index": 1.879, "tauc_gap_ev": 5.631, "electronic_dielectric_constant": 3.448, "hse06_gap_between_levels_at_gamma_ev": 5.73, "failures": ["It gave no elastic constants. They came out unstable, which this method's noise can cause."], "structure_from_the_learned_potential": {"cubic_cell_side_angstrom": 10.965, "positions_angstrom": {"Hf": [[1.837, 1.694, 5.358], [5.409, 2.72, 6.813], [10.249, 4.736, 10.403], [1.625, 0.82, 1.83], [10.803, 2.24, 7.692], [3.664, 4.437, 4.302], [8.067, 0.035, 2.605], [7.965, 8.794, 7.89], [3.14, 5.569, 0.333], [6.369, 6.343, 5.984], [2.13, 2.814, 10.009], [2.689, 9.872, 4.041], [2.776, 7.032, 6.716], [8.532, 5.468, 3.401], [4.771, 9.658, 6.361], [4.973, 1.216, 1.152], [5.391, 7.922, 3.444], [0.96, 4.29, 2.492], [8.268, 3.079, 5.614], [5.826, 8.882, 10.629], [6.907, 3.351, 9.672], [5.0, 1.123, 4.331]], "O": [[3.198, 0.238, 5.508], [9.269, 9.622, 1.809], [7.994, 5.021, 5.36], [6.517, 8.68, 6.568], [4.988, 5.781, 3.287], [7.968, 1.611, 9.609], [4.232, 10.071, 8.218], [4.934, 4.988, 0.84], [4.722, 7.441, 5.316], [0.511, 0.464, 0.254], [10.815, 5.326, 3.893], [9.02, 7.038, 2.335], [8.87, 0.37, 4.435], [7.11, 9.05, 2.882], [2.698, 1.079, 9.251], [0.123, 0.754, 6.013], [1.961, 5.45, 5.617], [2.918, 2.061, 0.803], [7.05, 6.889, 4.19], [8.33, 4.367, 10.445], [0.217, 2.332, 2.287], [1.289, 4.382, 0.472], [4.83, 9.829, 4.223], [9.025, 3.236, 3.697], [8.76, 1.622, 1.581], [0.626, 9.189, 9.824], [6.501, 2.471, 5.038], [6.505, 7.654, 9.082], [6.97, 10.82, 0.568], [5.054, 4.727, 5.924], [1.228, 0.284, 3.776], [1.704, 2.523, 7.175], [3.857, 2.61, 5.343], [6.967, 10.08, 9.164], [5.845, 2.626, 0.24], [0.164, 3.086, 9.539], [5.858, 4.997, 8.989], [10.58, 3.718, 6.002], [9.864, 4.302, 1.606], [10.562, 6.37, 6.214], [6.207, 0.875, 2.76], [9.255, 10.281, 10.109], [4.661, 8.64, 1.436], [1.581, 7.244, 8.261], [8.984, 1.575, 6.783], [0.007, 6.589, 10.363], [4.478, 7.087, 10.286], [4.609, 10.838, 10.591], [2.701, 5.172, 2.481], [5.589, 0.545, 6.217], [7.171, 3.334, 7.449], [8.056, 6.767, 7.197], [9.931, 7.742, 8.351], [2.319, 7.361, 0.709], [3.109, 4.429, 9.626], [7.353, 8.057, 0.551], [3.592, 0.724, 2.837], [7.146, 4.627, 2.316], [9.109, 9.901, 6.71], [3.143, 7.98, 3.24], [5.063, 1.77, 8.58], [4.517, 6.786, 7.659], [9.86, 5.028, 8.367], [10.951, 0.542, 8.641], [1.87, 3.284, 4.037], [2.659, 8.797, 5.881], [4.816, 3.3, 2.963], [2.201, 9.785, 1.833]], "Si": [[9.585, 2.786, 2.236], [5.555, 4.609, 2.252], [9.591, 6.327, 7.51], [4.158, 0.471, 9.091], [8.265, 8.361, 1.861], [9.526, 0.26, 5.911], [10.853, 10.632, 9.968], [3.022, 8.402, 1.652], [7.841, 0.134, 10.155], [0.389, 7.707, 9.279], [5.336, 6.491, 9.048], [0.297, 5.104, 5.462]]}}, "structure_relaxed_by_dft": {"cubic_cell_side_angstrom": 10.918, "positions_angstrom": {"Hf": [[1.787, 1.687, 5.361], [5.296, 2.698, 6.798], [10.198, 4.762, 10.329], [1.55, 0.789, 1.877], [10.688, 2.333, 7.673], [3.626, 4.363, 4.215], [7.972, 0.091, 2.558], [7.957, 8.742, 7.855], [3.13, 5.588, 0.252], [6.316, 6.267, 6.015], [2.071, 2.805, 9.914], [2.589, 9.762, 4.118], [2.907, 6.857, 6.637], [8.485, 5.471, 3.44], [4.692, 9.569, 6.468], [4.774, 1.507, 1.278], [5.366, 7.884, 3.465], [0.964, 4.241, 2.392], [8.153, 2.952, 5.505], [5.906, 8.927, 10.688], [6.89, 3.309, 9.579], [4.935, 0.993, 4.366]], "O": [[3.098, 0.18, 5.58], [9.277, 9.64, 1.922], [7.879, 4.916, 5.356], [6.465, 8.609, 6.566], [4.975, 5.727, 3.276], [8.049, 1.614, 9.589], [4.32, 10.004, 8.367], [4.929, 5.042, 0.775], [4.651, 7.326, 5.297], [0.541, 0.381, 0.233], [10.791, 5.265, 3.792], [9.081, 7.068, 2.476], [8.686, 0.608, 4.458], [7.094, 9.054, 2.962], [2.75, 1.064, 9.278], [0.055, 0.806, 5.976], [1.966, 5.359, 5.511], [2.776, 2.145, 0.856], [7.012, 6.854, 4.221], [8.284, 4.4, 10.315], [0.134, 2.299, 2.235], [1.274, 4.424, 0.382], [4.742, 9.746, 4.294], [8.93, 3.285, 3.623], [8.613, 1.683, 1.526], [0.775, 9.154, 9.591], [6.354, 2.421, 4.985], [6.597, 7.654, 9.159], [7.15, 10.634, 0.537], [4.881, 4.714, 5.938], [1.144, 0.233, 3.812], [1.685, 2.542, 7.208], [3.805, 2.546, 5.274], [6.977, 10.083, 9.078], [5.858, 2.678, 0.242], [0.094, 3.06, 9.545], [5.878, 5.008, 8.923], [10.567, 3.637, 5.878], [9.825, 4.314, 1.526], [10.47, 6.295, 6.063], [6.067, 0.801, 2.706], [9.313, 10.146, 9.924], [4.664, 8.579, 1.483], [1.651, 7.06, 8.164], [8.882, 1.586, 6.829], [10.917, 6.615, 10.26], [4.464, 7.097, 10.241], [4.683, 0.013, 10.723], [2.711, 5.12, 2.403], [5.488, 0.513, 6.286], [7.073, 3.297, 7.361], [8.019, 6.7, 7.179], [9.962, 7.691, 8.194], [2.295, 7.354, 0.702], [3.117, 4.382, 9.521], [7.353, 7.977, 0.691], [3.461, 0.79, 2.93], [7.144, 4.687, 2.254], [9.037, 9.85, 6.594], [3.112, 7.908, 3.263], [5.107, 1.789, 8.619], [4.644, 6.863, 7.647], [9.899, 4.942, 8.235], [0.057, 0.613, 8.566], [1.853, 3.21, 3.934], [2.652, 8.677, 5.95], [4.798, 3.271, 2.792], [2.211, 9.746, 1.896]], "Si": [[9.482, 2.824, 2.163], [5.555, 4.632, 2.171], [9.568, 6.262, 7.408], [4.231, 0.486, 9.189], [8.288, 8.356, 1.974], [9.421, 0.311, 5.895], [10.91, 10.563, 9.828], [3.013, 8.36, 1.677], [7.928, 0.107, 10.065], [0.469, 7.653, 9.127], [5.408, 6.517, 9.067], [0.308, 5.037, 5.354]]}}, "run_times": ["melt and quench on the learned potential PET-MAD-S 1.6 (with VASP's single points, to correct its pressure), 6 runs (99 to 102 atoms): 6,690 to 8,865 s each on 4 vCPUs (AMD EPYC).", "r²SCAN+rVV10 relaxation in VASP, 6 runs (99 to 102 atoms): 327 to 824 s each on 16 vCPUs (AMD EPYC, Intel Xeon).", "r²SCAN response to a field in VASP, 4 runs (99 to 102 atoms): 761 to 1,850 s each on 16 vCPUs (AMD EPYC, Intel Xeon).", "r²SCAN+rVV10 force constants in VASP, 4 runs (99 to 102 atoms): 438 to 1,171 s each on 16 vCPUs (AMD EPYC, Intel Xeon).", "r²SCAN+rVV10 elastic constants in VASP, 5 runs (99 to 102 atoms): 766 to 1,408 s each on 16 vCPUs (AMD EPYC, Intel Xeon).", "HSE06 levels in VASP, 4 runs (99 to 102 atoms): 138 to 237 s each on 16 vCPUs (AMD EPYC, Intel Xeon).", "r²SCAN optical spectrum in VASP, 4 runs (99 to 102 atoms): 453 to 744 s each on 16 vCPUs (AMD EPYC, Intel Xeon).", "r²SCAN+rVV10 elastic constants in VASP, with no result: 1,277 s on 16 vCPUs (AMD EPYC)."]}